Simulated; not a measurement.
{"formula": "Ra2YPtO6", "space_group": "Fm-3m", "property": "band gap", "method": {"name": "HSE06, without phonons or spin–orbit coupling", "program": "The DFT code, with its own PAW data", "known_error": "In our one test on a magnet of a 4d or 5d metal HSE06's gap was about 2 eV wider than the measured one, and in 44 magnetic insulators of 3d metals it missed by 0.7 eV on average."}, "notes": ["HSE06 with spin–orbit coupling isn't set up here for magnets.", "Spin–orbit coupling, which is left out, may change this gap.", "The remaining notes are on the crystal's structure and ground state.", "Nearly all the compounds of Ra from which the hull is built are copies of like elements' compounds, so a missing competing phase is likelier than usual.", "Without a U, r²SCAN can turn an insulating oxide or halide with moments into a metal.", "The magnetic orders were compared without spin–orbit coupling, which is strong on Pt, and can change which is lowest.", "r²SCAN can give a metal moments that are too large, or that the real one lacks, and can choose the wrong order."], "caution": "Some of these results are doubtful; see the notes after them.", "structure": {"cell": {"a": 8.452}, "sites": [["Ra", "8c", 0.25, 0.25, 0.25], ["Y", "4a", 0, 0, 0], ["Pt", "4b", 0.5, 0.5, 0.5], ["O", "24e", 0.2639, 0, 0]], "relaxed_in": "r²SCAN", "starting_structure": "a guess, made by putting other elements into another crystal's structure, with its cell estimated from like compounds, by learned potentials and a fit to DFT's volumes"}, "values": {"band_gap_eV": 0.55, "gap_type": null, "least_direct_gap_eV": null, "band_gap_with_spin_orbit_eV": null, "sizes_of_the_largest_moments_within_atomic_spheres_μB": {"Pt": 0.43}}, "ground_state": {"method": "r²SCAN", "program": "dft", "energy_above_hull_meV_per_atom": 0, "band_gap_eV": 0.0, "band_gap_with_spin_orbit_eV": 0.0, "magnetic_order": "ferromagnetic"}, "notes_on_the_results": {"notes": ["By itself the majority spin has a gap of 3.96 eV, and the minority spin one of 0.55.", "The band edges were sought over the whole zone, but the least direct gap wasn't.", "HSE06's state is the lowest that the DFT code found in a search among other orbitals, spin states and valences, in the ground state's cell and magnetic order.", "It lies 17 meV per atom below the state that HSE06 reaches without a search, which has no gap.", "Its electrons have less symmetry than the structure, which wasn't relaxed in that state.", "A distortion would probably widen the gap.", "The search can miss a lower state, and doesn't try orders of the charges or orbitals that need a larger cell.", "The gap is from a k-mesh of 125 points, and changes by under 1% on one of 343.", "HSE06 can hold up moments and open a false gap in a compound of a 4d or 5d metal that is really a metal, as many ruthenates and molybdates are.", "The structure was relaxed as a metal's, since r²SCAN leaves it no gap.", "The remaining notes are on the crystal's structure and ground state.", "The Pt ions lie on a symmetry axis and, by a rough count from the net moment, may have their d level partly filled. Uniform strains that split it led to no clearly lower state, but no run started from a Jahn–Teller distortion that alternates from ion to ion. So r²SCAN could have missed a gap that needs such a distortion, or an order of the orbitals or charges.", "Spin–orbit coupling takes the ground state's largest spin moment from 0.32 to 0.19 μB."]}, "run_times": {"this_property": ["HSE06 single point (10 atoms, 5×5×5 k-mesh, spin-polarised): 37 s on 16 vCPUs (Intel Xeon).", "HSE06 search for a lower state of the electrons (10 atoms, 5×5×5 k-mesh, spin-polarised): 13 min on 16 vCPUs (Intel Xeon).", "HSE06 single point with a search for the band edges (10 atoms, 5×5×5 k-mesh, spin-polarised): 29 s on 16 vCPUs (Intel Xeon).", "HSE06 single point with a search for the band edges, on a denser k-mesh (10 atoms, 7×7×7 k-mesh, spin-polarised): 74 s on 16 vCPUs (Intel Xeon).", "Together these used 4.1 vCPU-hours."]}}